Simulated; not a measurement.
{"step": "RhF6* → RhF5* + F*", "covered_by": "O*, 10 in the cell, or 9.9 a nm²", "face": "Rh(111)", "about": "Part of a network of reactions for the thermal atomic layer deposition of Rh on itself. The slab was cut from the crystal at rev-vdW-DF2's lattice (a = 3.811 Å), and is 6.6 Å thick, with its lowest 50% of atoms held. In rev-vdW-DF2's tests of this slab with Cl, CO and an adatom, a finer k-mesh than the energies' moved an energy of adsorption by up to 0.01 eV (0.6%), a wider cell (where the site was the same) by 0.04 eV (2.1%), and more held layers by 0.06 eV (3.0%), where the percentages are of those energies' mean size. The clean slab has no moment in rev-vdW-DF2, but r²SCAN+rVV10 has a magnetic state that is 3 meV an atom lower, which isn't used.", "method": "Plane-wave PAW DFT in our DFT code. rev-vdW-DF2 made the structures and vibrations, from starts that learned potentials proposed, and r²SCAN+rVV10, optB88-vdW and RPBE are single points on those structures. optB88-vdW is close kin to rev-vdW-DF2, so their agreement shows little. RPBE has no dispersion, so it binds large fragments too weakly, to the slab and to each other. A star marks what is adsorbed. Energies are electronic, with no zero-point energy unless they say so. PET-MAD ran with D3 dispersion. The slab is Rh64, with its lowest 32 atoms held, in a cell of 1.01 nm² by 25 Å, with a dipole correction. Its k-mesh is 2×2 shifted for structures and 3×3 shifted for energies, which are extrapolated from a Gaussian smearing of 0.2 eV. Each energy had a search for lower electronic states. rev-vdW-DF2's also tested for a magnet, and the other methods have spin only where it found one. In a bond or a structure the slab's atoms are marked (s) and the layer's (l), and z is from the slab's highest atom under the layer alone. Atoms count as bonded within 1.22 times the sum of their covalent radii plus 0.1 Å, and hollows of different stacking aren't told apart. Wavenumbers are with the slab held still, so by the reduced mass the stretch of a bond to one of its atoms is too low, by up to about half where that atom is much the lighter. The layer is held still too, so the stretch of a heavy atom's bond to one of its light atoms can be several times too low. The layer's copies are spectators, and whatever the equation names is added to them. Every structure has that same count, which stay whole on the slab but are arranged anew, and its energy is taken against the layer alone, as its own search arranged it, which needn't be the lowest way. What is added can squeeze the spectators into the rest of a small cell, which can cost more than on a wide face at this coverage. Only a metal atom that is added, bare or in a complex, may bond to spectators, and not if one of its ligands is their like. Any other bond to one counts as another species, and so as another step. Whether such a layer would form, or last at a process's temperature, isn't tested here. Each reactant and product is at its lowest found, in a cell of its own with the whole layer. But RhF6* was sought by landing the free molecule, so a lower form may lie behind a barrier. A path may pass through such a form, and the values still count from the given one.", "the_layer_alone_in_rev-vdW-DF2": {"copies_by_their_bonds": {"O to 3 Rh": 10}}, "search": "The learned potential PET-MAD began 18 scans and 40 guesses with the bonds half made, tried tops in 64 further arrangements of the spectators, and refined the lowest. DFT tried 3 of its lowest paths, and a lower one may exist. Moves between sites, of the spectators too, are taken to be faster than the step.", "known_errors": ["Against 15 barriers of small molecules on Ru, Rh, Ir and NiAl, derived from measurements (three are those of functionals that match molecular beams, one of them RPBE), the mean absolute error was 0.41 eV (46% of the mean size) in rev-vdW-DF2, 0.50 (55%) in r²SCAN+rVV10, 0.35 (39%) in optB88-vdW and 0.16 (18%) in RPBE. On average rev-vdW-DF2 put the 7 from the gas 0.56 eV (77%) too low, the 5 splittings on the surface 0.29 eV (31%) too low and the 3 recombinations 0.28 eV (22%) too high. In rev-vdW-DF2, 29 differences between them of over 0.2 eV (0.87 on average) were 58% off, and 86% had the right sign. So rev-vdW-DF2 missed our pass mark (0.2 eV and 25%, with differences under 50% off and 85% right in sign). RPBE met it. Trends between faces are barely tested. No measured case had a halogen, a precursor or a large ligand, or was on Mo or a silicide.", "In all 26 whole reactions that were checked against tabulated enthalpies (of metal halides, carbonyls and RuO₄), all four methods put the way from the gaseous precursor to the film too far uphill, by a mean 1.6 to 1.9 eV a molecule (47% to 57% of the mean size). Their spread doesn't show this error, and how it's shared among the steps is unknown.", "That check is of clean faces. Among spectators only two values were checked, water's binding among O on Ru and CO's barrier to burning among O on Rh (with 0.44 of a layer, against the measured 0.5), and the mean absolute error was 0.18 eV (20% of the mean size) in rev-vdW-DF2, 0.33 (37%) in r²SCAN+rVV10, 0.18 (21%) in optB88-vdW and 0.27 (30%) in RPBE. These are too few for a pass.", "A lower arrangement may exist. A fragment that is no step's reactant has seldom had such a start.", "Of 161 random states and tops on covered faces, a search twice as long from another seed found one lower by over 0.1 eV for 29 (18%), by 1.12 eV at most, and only a higher one for 25. It found one for 1 of the 2 that had none.", "In 14 random cases with no spin in the narrower cells, VASP's r²SCAN+rVV10 gave the saddles' heights over their two ends within 0.008 eV of this program's on average (1.0% of their mean size), and 0.04 eV at worst."], "outcome": "In DFT a rough band between a minimum of the reactants and one of the products showed no saddle above both, so the top is the highest minimum on it.", "top_above_the_reactants_eV": {"covered": {"rev-vdW-DF2": 1.36, "r²SCAN+rVV10": 1.17, "optB88-vdW": 1.38, "RPBE": 1.57, "range": "0.40 eV, 29% of their mean size (0.21 eV without RPBE)"}, "clean": {"rev-vdW-DF2": 0.32, "r²SCAN+rVV10": 0.07, "optB88-vdW": 0.3, "RPBE": 0.77}}, "top_above_the_free_molecule_eV": {"covered": {"rev-vdW-DF2": -1.06, "r²SCAN+rVV10": -1.87, "optB88-vdW": -1.26, "RPBE": 0.44, "range": "2.31 eV, 200% of their mean size (0.81 eV without RPBE)", "signs": "differ, but only by RPBE's"}, "clean": {"rev-vdW-DF2": -3.76, "r²SCAN+rVV10": -4.65, "optB88-vdW": -4.01, "RPBE": -2.29}}, "rise_of_the_top_from_the_clean_face_eV": {"rev-vdW-DF2": 2.7, "r²SCAN+rVV10": 2.78, "optB88-vdW": 2.74, "RPBE": 2.74, "range": "0.08 eV, 3% of their mean size (0.08 eV without RPBE)", "signs": "agree"}, "rates": {"about": "By transition-state theory, at kT/h over the highest in free energy of the top and the two sides, with no tunnelling, diffusion or count of equivalent paths. Where two fragments meet, a constant is per site, and is to be multiplied by both coverages. The adsorbate's atoms vibrate harmonically on a rigid slab, with imaginary modes and those under 50 cm⁻¹ raised to that, which understates the entropy of what is loosely bound. They leave out the layer's own vibrations and the entropy of its arrangements. The products apart have no energy here, so no rise to them is counted.", "°C": [200, 300, 400], "forward": {"rev-vdW-DF2_zero_point_change_to_the_top_eV": -0.02, "rev-vdW-DF2_prefactor_over_the_top_at_300_°C_per_s": "3.3e+13", "log10_rate_constant_per_s": {"rev-vdW-DF2": [-0.9, 1.7, 3.6], "r²SCAN+rVV10": [1.2, 3.4, 5.0], "optB88-vdW": [-1.1, 1.5, 3.4], "RPBE": [-3.2, -0.2, 2.0], "range": [4.4, 3.6, 3.0], "range_without_RPBE": [2.3, 1.9, 1.6]}}, "from_the_gas": {"about": "Of an ideal gas that is trapped at every collision, and then either leaves or takes this step, on 15 sites a nm². It assumes a free way to where the path begins, which may be a ready hole in the layer, so the real chance may be orders of magnitude lower.", "collisions_per_site_and_s_at_10_Pa": [5500.0, 5000.0, 4600.0], "log10_chance_per_collision_if_the_way_in_is_free": {"rev-vdW-DF2": [0.0, 0.0, 0.0], "r²SCAN+rVV10": [0.0, 0.0, 0.0], "optB88-vdW": [0.0, 0.0, 0.0], "RPBE": [-8.1, -7.0, -6.2], "range": [8.1, 7.0, 6.2], "range_without_RPBE": [0.0, 0.0, 0.0]}}}, "in_rev-vdW-DF2": {"apart": {"RhF6*": "F to 1 Rh (×3)"}, "along_the_path": {"before": {"eV_against_the_top_on_the_structures_mesh": -0.7, "parting_Rh1–F2_Å": 1.99, "bonded": "F to 1 Rh (×3)"}, "top": {"eV_against_the_top_on_the_structures_mesh": 0.0, "parting_Rh1–F2_Å": 3.52, "bonded": "F to 2 Rh; F to 1 Rh (×2)"}, "after": {"eV_against_the_top_on_the_structures_mesh": 0.0, "parting_Rh1–F2_Å": 3.52, "bonded": "F to 2 Rh; F to 1 Rh (×2)"}}, "at_the_top": {"bonds_to_the_slab_Å": {"F2–Rh(s)": [2.11, 2.14], "F5–Rh(s)": [2.1], "F7–Rh(s)": [2.09]}, "own_bonds_Å": {"Rh1–F3": 1.86, "Rh1–F4": 1.86, "Rh1–F5": 2.0, "Rh1–F6": 1.88, "Rh1–F7": 2.0}, "bader_charge_e": -1.4, "bader_charges_e": {"Rh1": 1.74, "F2": -0.55, "F3": -0.47, "F4": -0.47, "F5": -0.58, "F6": -0.49, "F7": -0.57}, "work_function_eV": {"the_layer_alone": 6.58, "with_it": 7.62}, "moment_of_the_cell_μB": 0.57, "wavenumbers_cm-1": "35 52 67 83 111 113 130 164 174 224 225 237 247 319 327 374 439 450 583 625 640", "to_the_nearest_spectators_Å": ["F6–O(l) 2.36", "F5–O(l) 2.65", "F2–O(l) 2.73"], "structure_Å": "Rh1 0.00 0.00 3.22; F2 1.38 -2.76 1.52; F3 -1.37 0.01 4.48; F4 1.27 0.49 4.48; F5 -1.29 -0.72 1.87; F6 -0.34 1.57 2.24; F7 1.48 -0.19 1.88; Rh(s) 0.10 -2.56 -0.17; Rh(s) 2.67 -2.56 -0.14; Rh(s) -1.29 -0.28 -0.18; Rh(s) 1.38 -0.28 -0.20; O(l) 0.06 3.55 1.01; O(l) -1.24 -3.24 1.06; O(l) 4.01 -3.32 1.04"}}, "notes": ["The two faces' tops are bound in unlike ways, so their difference includes a change of path."], "doubts": ["The barrier to getting through the layer from the gas has no estimate here, and may be what limits this step.", "Some of these results are doubtful; see the notes after them."], "notes_on_the_results": {"doubts": ["RhF6* has a moment, but r²SCAN+rVV10 would make the whole slab a magnet. So that method ran without spin, and its energy includes rev-vdW-DF2's change with spin, of -0.09 eV.", "RhF6* on the clean face has a moment, but r²SCAN+rVV10 would make the whole slab a magnet. So that method ran without spin, and its energy includes rev-vdW-DF2's change with spin, of -0.07 eV.", "The top has a moment, but r²SCAN+rVV10 would make the whole slab a magnet. So that method ran without spin, and its energy includes rev-vdW-DF2's change with spin, of -0.03 eV.", "Another path has a saddle in rev-vdW-DF2, at +0.35 eV from this top."]}, "run_times": ["a search for a fragment's layers with the learned potential PET-MAD (84 atoms): 712 s on 16 vCPUs (AMD EPYC).", "anneals by molecular dynamics, and relaxations with a learned potential, and not DFT (74 atoms): 93 s on one shared H100.", "relaxations with a learned potential, and not DFT (74 atoms): 2 s on one shared H100.", "rev-vdW-DF2 relaxation of a slab in our DFT code, 5 runs (74 atoms): 32 to 42 s each on 16 vCPUs (AMD EPYC).", "rev-vdW-DF2 single point on a slab in our DFT code, with a search for lower electronic states, 5 runs (74 to 81 atoms): 20 to 1,063 s each on 16 vCPUs (AMD EPYC, Intel Xeon).", "a search for a fragment's poses with the learned potential PET-MAD (71 atoms): 843 s on 16 vCPUs (AMD EPYC).", "a search for a step's saddles with the learned potential PET-MAD, 2 runs (71 to 81 atoms): 796 to 1,400 s each on 16 vCPUs (AMD EPYC, Intel Xeon).", "a search for a fragment's poses among spectators with the learned potential PET-MAD (81 atoms): 187 s on 16 vCPUs (AMD EPYC).", "rev-vdW-DF2 search for a saddle and its ends in our DFT code, with the learned potential PET-MAD choosing the steps (81 atoms): 5,767 s on 16 vCPUs (Intel Xeon).", "r²SCAN+rVV10 single point on a slab in our DFT code, with a search for lower electronic states, 2 runs (74 to 81 atoms): 158 to 476 s each on 16 vCPUs (AMD EPYC, Intel Xeon).", "optB88-vdW single point on a slab in our DFT code, with a search for lower electronic states, 2 runs (74 to 81 atoms): 47 to 887 s each on 16 vCPUs (AMD EPYC, Intel Xeon).", "RPBE single point on a slab in our DFT code, with a search for lower electronic states, 2 runs (74 to 81 atoms): 31 to 304 s each on 16 vCPUs (AMD EPYC).", "rev-vdW-DF2 force constants of an adsorbate by finite differences in our DFT code, 2 runs (81 atoms): 577 to 651 s each on 16 vCPUs (AMD EPYC)."]}